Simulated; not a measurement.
{"series": "added O, on bare Pd(111)", "what_changes": "the coverage", "about": "These values are gathered from the members' own records, and the series may have further members that aren't given here. A pair of members is compared in the methods that have both. The methods disagree on it if two put it in opposite orders, each by more than any stated margin, and it's otherwise too close to tell if one is within that margin. Signs are counted likewise. A percentage is null where the mean size is within the margin. Agreement between methods doesn't show that they're right.", "quantities": [{"quantity": "the mean energy of 1/2 O₂(g) → O(surface), in eV", "methods_and_checks": ["r²SCAN+rVV10, on the lowest structures that a search on learned potentials and DFT's relaxations found. A mean or a change counts from the starting surface. RPBE and rev-vdW-DF2 are single points on the r²SCAN+rVV10 structures and lattice, and of those only rev-vdW-DF2 has dispersion. The cell keeps the untreated lattice, so a modified layer can be strained. Energies have no zero-point, thermal or spin–orbit terms, and none is a barrier. Against measurements, r²SCAN+rVV10 overbound atoms on metals by a mean 12% of their bonds (28% for halogens), where RPBE erred by 5%, and its shifts of levels were off by 38%. Both missed our marks."], "members": [{"member": "1.3 per nm², or 1/12 for each (1×1) cell of the unreconstructed face", "note": "The added atoms lie on the surface, and break none of its back bonds. Its own record lists a doubt.", "r²SCAN+rVV10": -1.35, "RPBE": -0.85, "rev-vdW-DF2": -1.4}, {"member": "3.8 per nm², or 1/4 for each (1×1) cell of the unreconstructed face", "note": "The added atoms lie on the surface, and break none of its back bonds. Its own record lists a doubt.", "r²SCAN+rVV10": -1.38, "RPBE": -0.87, "rev-vdW-DF2": -1.4}, {"member": "5.1 per nm², or 1/3 for each (1×1) cell of the unreconstructed face", "note": "Back bonds broken in the cell: 3. Added atoms that lie beneath a neighbour: 1. Its own record lists a doubt.", "r²SCAN+rVV10": -1.32, "RPBE": -0.75, "rev-vdW-DF2": -1.29}, {"member": "7.6 per nm², or 1/2 for each (1×1) cell of the unreconstructed face", "note": "Back bonds broken in the cell: 6. Added atoms that lie beneath a neighbour: 2. A structure with no broken back bond, and no added atom beneath a neighbour, is within 0.01 eV for each added atom, which is too near to rank. Its own record lists a doubt.", "r²SCAN+rVV10": -1.11, "RPBE": -0.54, "rev-vdW-DF2": -1.07}, {"member": "11.4 per nm², or 3/4 for each (1×1) cell of the unreconstructed face", "note": "Back bonds broken in the cell: 8. Added atoms that lie beneath a neighbour: 3. Its own record lists a doubt.", "r²SCAN+rVV10": -0.98, "RPBE": -0.36, "rev-vdW-DF2": -0.91}, {"member": "15.3 per nm², or 1 for each (1×1) cell of the unreconstructed face", "note": "Back bonds broken in the cell: 24. Added atoms that lie beneath a neighbour: 6. Its own record lists a doubt.", "r²SCAN+rVV10": -0.93, "RPBE": -0.31, "rev-vdW-DF2": -0.83}, {"member": "22.9 per nm², or 3/2 for each (1×1) cell of the unreconstructed face", "note": "Back bonds broken in the cell: 45. Added atoms that lie beneath a neighbour: 9. Atoms other than H, N, O, S and halogens that lie over 1.2 Å from the starting places that they best match: 7 Pd (up to 2.7 Å; 7 lifted by over 1.5 Å, and at most 2.6). New bonds among the surface's own atoms: 4 Pd–Pd. Its own record lists a doubt.", "r²SCAN+rVV10": -0.83, "RPBE": -0.32, "rev-vdW-DF2": -0.79}], "agreement": {"margin": 0.03, "all methods": {"on_each_member's_sign": {"agree": 7, "disagree": 0}, "on_each_pair's_order": {"agree": 18, "disagree": 0, "too_close_to_tell": 3}}, "RPBE against r²SCAN+rVV10": {"on_each_member's_sign": {"agree": 7, "disagree": 0}, "on_each_pair's_order": {"agree": 18, "disagree": 0, "too_close_to_tell": 3}, "mean_difference": 0.557, "mean_absolute_difference_as_percent_of_the_mean_size": 49.4, "mean_absolute_difference_in_changes_between_members_as_percent_of_their_mean_size": 22.6}, "rev-vdW-DF2 against r²SCAN+rVV10": {"on_each_member's_sign": {"agree": 7, "disagree": 0}, "on_each_pair's_order": {"agree": 19, "disagree": 0, "too_close_to_tell": 2}, "mean_difference": 0.03, "mean_absolute_difference_as_percent_of_the_mean_size": 4.4, "mean_absolute_difference_in_changes_between_members_as_percent_of_their_mean_size": 22.6}}}, {"quantity": "the change of the work function, in eV", "methods_and_checks": [{"for": ["1.3 per nm², or 1/12 for each (1×1) cell of the unreconstructed face", "3.8 per nm², or 1/4 for each (1×1) cell of the unreconstructed face"], "about": "r²SCAN+rVV10, on the lowest structures that a search on learned potentials and DFT's relaxations found. A mean or a change counts from the starting surface. RPBE and rev-vdW-DF2 are single points on the r²SCAN+rVV10 structures and lattice, and of those only rev-vdW-DF2 has dispersion. The cell keeps the untreated lattice, so a modified layer can be strained. Energies have no zero-point, thermal or spin–orbit terms, and none is a barrier. Against measurements, r²SCAN+rVV10 overbound atoms on metals by a mean 12% of their bonds (28% for halogens), where RPBE erred by 5%, and its shifts of levels were off by 38%. Both missed our marks."}, {"for": ["5.1 per nm², or 1/3 for each (1×1) cell of the unreconstructed face", "7.6 per nm², or 1/2 for each (1×1) cell of the unreconstructed face", "11.4 per nm², or 3/4 for each (1×1) cell of the unreconstructed face", "15.3 per nm², or 1 for each (1×1) cell of the unreconstructed face", "22.9 per nm², or 3/2 for each (1×1) cell of the unreconstructed face"], "about": "r²SCAN+rVV10, on the lowest structures that a search on learned potentials and DFT's relaxations found. A mean or a change counts from the starting surface. RPBE and rev-vdW-DF2 are single points on the r²SCAN+rVV10 structures and lattice, and of those only rev-vdW-DF2 has dispersion. The cell keeps the untreated lattice, so a modified layer can be strained. Energies have no zero-point, thermal or spin–orbit terms, and none is a barrier. Against measurements, r²SCAN+rVV10 overbound atoms on metals by a mean 12% of their bonds (28% for halogens), where RPBE erred by 5%, and its shifts of levels were off by 38%. Both missed our marks. A rebuilt layer's shift of levels depends on the structure that its search ended in, which all the methods share. In 76 such layers a second search moved it by a mean 22% (0.24 eV) in r²SCAN+rVV10, and by up to 2 eV, with a change of sign. It moved 78 plain overlayers' shifts by a mean 4%, and seven of those by 0.05 to 0.5 eV."}], "members": [{"member": "1.3 per nm², or 1/12 for each (1×1) cell of the unreconstructed face", "note": "Its own record lists a doubt.", "r²SCAN+rVV10": 0.19, "RPBE": 0.15, "rev-vdW-DF2": 0.15}, {"member": "3.8 per nm², or 1/4 for each (1×1) cell of the unreconstructed face", "note": "Its own record lists a doubt.", "r²SCAN+rVV10": 0.58, "RPBE": 0.47, "rev-vdW-DF2": 0.45}, {"member": "5.1 per nm², or 1/3 for each (1×1) cell of the unreconstructed face", "note": "Its own record lists a doubt.", "r²SCAN+rVV10": 0.58, "RPBE": 0.48, "rev-vdW-DF2": 0.45}, {"member": "7.6 per nm², or 1/2 for each (1×1) cell of the unreconstructed face", "note": "Its own record lists a doubt.", "r²SCAN+rVV10": 0.85, "RPBE": 0.72, "rev-vdW-DF2": 0.69}, {"member": "11.4 per nm², or 3/4 for each (1×1) cell of the unreconstructed face", "note": "Its own record lists a doubt.", "r²SCAN+rVV10": 1.1, "RPBE": 0.93, "rev-vdW-DF2": 0.89}, {"member": "15.3 per nm², or 1 for each (1×1) cell of the unreconstructed face", "note": "Its own record lists a doubt.", "r²SCAN+rVV10": 1.31, "RPBE": 1.11, "rev-vdW-DF2": 1.06}, {"member": "22.9 per nm², or 3/2 for each (1×1) cell of the unreconstructed face", "note": "Its own record lists a doubt.", "r²SCAN+rVV10": 1.01, "RPBE": 0.86, "rev-vdW-DF2": 0.83}], "agreement": {"margin": 0.03, "all methods": {"on_each_member's_sign": {"agree": 7, "disagree": 0}, "on_each_pair's_order": {"agree": 20, "disagree": 0, "too_close_to_tell": 1}}, "RPBE against r²SCAN+rVV10": {"on_each_member's_sign": {"agree": 7, "disagree": 0}, "on_each_pair's_order": {"agree": 20, "disagree": 0, "too_close_to_tell": 1}, "mean_difference": -0.129, "mean_absolute_difference_as_percent_of_the_mean_size": 16.0, "mean_absolute_difference_in_changes_between_members_as_percent_of_their_mean_size": 13.7}, "rev-vdW-DF2 against r²SCAN+rVV10": {"on_each_member's_sign": {"agree": 7, "disagree": 0}, "on_each_pair's_order": {"agree": 20, "disagree": 0, "too_close_to_tell": 1}, "mean_difference": -0.157, "mean_absolute_difference_as_percent_of_the_mean_size": 19.6, "mean_absolute_difference_in_changes_between_members_as_percent_of_their_mean_size": 17.4}}}, {"quantity": "the energy to take off Pd(g), in eV", "methods_and_checks": ["r²SCAN+rVV10. Each value is one local removal from the lowest structure that a search found, with ligands from within 5 Å. What stays behind was only relaxed, so a value is an upper bound, and can jump by several eV between members with the atom that was within reach and how well its hole heals. All the methods share those structures, so their agreement doesn't make such a jump a trend in etching. None has been checked against a measurement. RPBE and rev-vdW-DF2 are single points on the r²SCAN+rVV10 structures and lattice, and of those only rev-vdW-DF2 has dispersion. The cell keeps the untreated lattice, so a modified layer can be strained. Energies have no zero-point, thermal or spin–orbit terms, and none is a barrier."], "members": [{"member": "1.3 per nm², or 1/12 for each (1×1) cell of the unreconstructed face", "note": "Bonds cut: 9 Pd–Pd and 1 Pd–O. Its own record lists a doubt.", "r²SCAN+rVV10": 5.73, "RPBE": 3.99, "rev-vdW-DF2": 5.21}, {"member": "3.8 per nm², or 1/4 for each (1×1) cell of the unreconstructed face", "note": "Bonds cut: 9 Pd–Pd and 1 Pd–O. With the rest in its lowest known form it would be 5.38 eV in r²SCAN+rVV10, by a run with a doubt. Its own record lists a doubt.", "r²SCAN+rVV10": 5.75, "RPBE": 3.91, "rev-vdW-DF2": 5.16}, {"member": "5.1 per nm², or 1/3 for each (1×1) cell of the unreconstructed face", "note": "Bonds cut: 4 Pd–Pd and 2 Pd–O. Its own record lists a doubt.", "r²SCAN+rVV10": 5.4, "RPBE": 3.52, "rev-vdW-DF2": 4.78}, {"member": "7.6 per nm², or 1/2 for each (1×1) cell of the unreconstructed face", "note": "Bonds cut: 6 Pd–Pd and 2 Pd–O. Its own record lists a doubt.", "r²SCAN+rVV10": 5.0, "RPBE": 3.25, "rev-vdW-DF2": 4.42}, {"member": "11.4 per nm², or 3/4 for each (1×1) cell of the unreconstructed face", "note": "Bonds cut: 7 Pd–Pd and 2 Pd–O. Its own record lists a doubt.", "r²SCAN+rVV10": 4.95, "RPBE": 3.19, "rev-vdW-DF2": 4.36}, {"member": "15.3 per nm², or 1 for each (1×1) cell of the unreconstructed face", "note": "Bonds cut: 6 Pd–Pd and 4 Pd–O. Its own record lists a doubt.", "r²SCAN+rVV10": 5.21, "RPBE": 3.14, "rev-vdW-DF2": 4.26}, {"member": "22.9 per nm², or 3/2 for each (1×1) cell of the unreconstructed face", "note": "Bonds cut: 5 Pd–Pd and 3 Pd–O. Its own record lists a doubt.", "r²SCAN+rVV10": 5.22, "RPBE": 3.22, "rev-vdW-DF2": 4.55}], "agreement": {"margin": 0.03, "all methods": {"on_each_member's_sign": {"agree": 7, "disagree": 0}, "on_each_pair's_order": {"agree": 15, "disagree": 2, "too_close_to_tell": 4}}, "RPBE against r²SCAN+rVV10": {"on_each_member's_sign": {"agree": 7, "disagree": 0}, "on_each_pair's_order": {"agree": 15, "disagree": 2, "too_close_to_tell": 4}, "mean_difference": -1.86, "mean_absolute_difference_as_percent_of_the_mean_size": 35.0, "mean_absolute_difference_in_changes_between_members_as_percent_of_their_mean_size": 39.8}, "rev-vdW-DF2 against r²SCAN+rVV10": {"on_each_member's_sign": {"agree": 7, "disagree": 0}, "on_each_pair's_order": {"agree": 17, "disagree": 2, "too_close_to_tell": 2}, "mean_difference": -0.646, "mean_absolute_difference_as_percent_of_the_mean_size": 12.1, "mean_absolute_difference_in_changes_between_members_as_percent_of_their_mean_size": 37.0}}}, {"quantity": "the energy to take off PdO(g), in eV", "methods_and_checks": ["r²SCAN+rVV10. Each value is one local removal from the lowest structure that a search found, with ligands from within 5 Å. What stays behind was only relaxed, so a value is an upper bound, and can jump by several eV between members with the atom that was within reach and how well its hole heals. All the methods share those structures, so their agreement doesn't make such a jump a trend in etching. None has been checked against a measurement. RPBE and rev-vdW-DF2 are single points on the r²SCAN+rVV10 structures and lattice, and of those only rev-vdW-DF2 has dispersion. The cell keeps the untreated lattice, so a modified layer can be strained. Energies have no zero-point, thermal or spin–orbit terms, and none is a barrier."], "members": [{"member": "1.3 per nm², or 1/12 for each (1×1) cell of the unreconstructed face", "note": "Bonds cut: 9 Pd–Pd and 3 Pd–O. It had none of its 1 ligand, and took 1 from other atoms. Its own record lists a doubt.", "r²SCAN+rVV10": 6.47, "RPBE": 4.63, "rev-vdW-DF2": 6.09}, {"member": "3.8 per nm², or 1/4 for each (1×1) cell of the unreconstructed face", "note": "Bonds cut: 9 Pd–Pd and 3 Pd–O. It had none of its 1 ligand, and took 1 from other atoms. Its own record lists a doubt.", "r²SCAN+rVV10": 6.25, "RPBE": 4.26, "rev-vdW-DF2": 5.77}, {"member": "5.1 per nm², or 1/3 for each (1×1) cell of the unreconstructed face", "note": "Bonds cut: 4 Pd–Pd and 3 Pd–O. It had 1 of its 1 ligand already. Its own record lists a doubt.", "r²SCAN+rVV10": 6.14, "RPBE": 4.13, "rev-vdW-DF2": 5.62}, {"member": "7.6 per nm², or 1/2 for each (1×1) cell of the unreconstructed face", "note": "Bonds cut: 9 Pd–Pd and 4 Pd–O. It had none of its 1 ligand, and took 1 from other atoms. Its own record lists a doubt.", "r²SCAN+rVV10": 5.34, "RPBE": 3.31, "rev-vdW-DF2": 4.73}, {"member": "11.4 per nm², or 3/4 for each (1×1) cell of the unreconstructed face", "note": "Bonds cut: 8 Pd–Pd and 3 Pd–O. It had 1 of its 1 ligand already. Its own record lists a doubt.", "r²SCAN+rVV10": 4.84, "RPBE": 2.54, "rev-vdW-DF2": 4.22}, {"member": "15.3 per nm², or 1 for each (1×1) cell of the unreconstructed face", "note": "Bonds cut: 6 Pd–Pd and 5 Pd–O. It had 1 of its 1 ligand already. Its own record lists a doubt.", "r²SCAN+rVV10": 5.62, "RPBE": 3.22, "rev-vdW-DF2": 4.69}, {"member": "22.9 per nm², or 3/2 for each (1×1) cell of the unreconstructed face", "note": "Bonds cut: 8 Pd–Pd and 2 Pd–O. It had 1 of its 1 ligand already. Its own record lists a doubt.", "r²SCAN+rVV10": 5.84, "RPBE": 3.55, "rev-vdW-DF2": 5.28}], "agreement": {"margin": 0.03, "all methods": {"on_each_member's_sign": {"agree": 7, "disagree": 0}, "on_each_pair's_order": {"agree": 20, "disagree": 1}}, "RPBE against r²SCAN+rVV10": {"on_each_member's_sign": {"agree": 7, "disagree": 0}, "on_each_pair's_order": {"agree": 20, "disagree": 1}, "mean_difference": -2.12, "mean_absolute_difference_as_percent_of_the_mean_size": 36.7, "mean_absolute_difference_in_changes_between_members_as_percent_of_their_mean_size": 35.7}, "rev-vdW-DF2 against r²SCAN+rVV10": {"on_each_member's_sign": {"agree": 7, "disagree": 0}, "on_each_pair's_order": {"agree": 20, "disagree": 1}, "mean_difference": -0.586, "mean_absolute_difference_as_percent_of_the_mean_size": 10.1, "mean_absolute_difference_in_changes_between_members_as_percent_of_their_mean_size": 27.9}}}]}